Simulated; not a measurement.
{"formula": "Sr7Sn3N2", "space_group": "Cmmm", "property": "orbital make-up of the electronic states", "method": {"name": "r²SCAN, with Löwdin's projections of the states", "program": "our DFT code", "known_error": "In our tests on 61 crystals, our DFT code and VASP agreed within 0.05 eV on a centre and 1 point on a share nine times in ten, but another choice of orbitals often changes a share by 10 to 60% of itself, and typically moves a centre by 0.1 eV, or by 0.3 for an early metal's d and 0.7 for a metal's p."}, "notes": ["Our DFT code projects the states on free atoms' orbitals, made orthogonal by Löwdin's method, and our own script averages over energy, so counts and shares are approximate.", "A shell's centre is the mean energy of the middle 80% of its filled states, over all its element's atoms, and its marks are the means around their 10% and 90% points. Its count includes its share of the bonds, so a formally empty shell has one too.", "What a shell has below the lowest energy that is counted, as in the 2s bands of N, O and F, is left out, so its count can be short.", "Energies are from the Fermi level, and states are counted down to −12 eV, or −17 for Sn 5s. A shell may have gaps between its marks, so its centre is a mean and needn't be a level. Weight in a distant band can pull a mark far out, and the centre too.", "Densities of states are of both spins, and are converged to about 5%, except beside narrow peaks and in dips. Those at the Fermi level are averaged over about 0.1 eV, so beside a steep edge they take in its tail.", "The rest of the states lies in shells that aren't named, such as most elements' outer s, or in no orbital, as between the atoms. Most metals' empty p shells aren't projected on, so their neighbours' counts and shares take in part of that weight.", "The empty d shell of Sr is projected on for the shares, and not for the counts.", "The d shell of Sr is wide enough to take in part of the neighbours' states, so its weight at the Fermi level can be too high.", "These states are calculated without spin–orbit coupling, which would split Sn 5p."], "values": {"filled_shells": {"Sn 5s": {"electrons_per_atom": 1.7, "centre_eV": -6.79, "lower_mark_eV": -8.3, "upper_mark_eV": -5.1}, "Sn 5p": {"electrons_per_atom": 3.8, "centre_eV": -1.42, "lower_mark_eV": -3.0, "upper_mark_eV": -0.5}, "N 2p": {"electrons_per_atom": 4.9, "centre_eV": -1.52, "lower_mark_eV": -2.3, "upper_mark_eV": -0.9}}, "states_at_the_fermi_level_per_eV_per_atom": 0.13, "mean_states_per_eV_per_atom_in_ranges_from_the_fermi_level": {"−1.5 to 0 eV": 0.79, "−0.3 to 0 eV": 0.16, "0 to 0.3 eV": 0.1, "0 to 1.5 eV": 0.26}, "shares_at_the_fermi_level_percent": {"Sn 5p": 50, "Sr 4d": 32, "Sn 5s": 6, "N 2p": 6, "the rest": 6}, "states_at_the_fermi_level_per_eV_per_atom_of_its_element": {"Sr 4d": 0.069, "Sn 5s": 0.031, "Sn 5p": 0.25, "N 2p": 0.046}}, "structure": {"cell": {"a": 5.16, "b": 25.616, "c": 5.284}, "sites": [["Sr", "2a", 0, 0, 0], ["Sr", "4i", 0, 0.1991, 0], ["Sr", "4i", 0, 0.4024, 0], ["Sr", "4j", 0, 0.0964, 0.5], ["Sn", "2c", 0.5, 0, 0.5], ["Sn", "4j", 0, 0.2886, 0.5], ["N", "4i", 0, 0.1047, 0]], "relaxed_in": "r²SCAN", "starting_structure": "a calculated one from the Open Quantum Materials Database"}, "ground_state": {"method": "r²SCAN", "program": "our DFT code", "energy_above_hull_meV_per_atom": 0, "magnetic_order": "none"}, "notes_on_the_results": {"notes": ["Within 1.5 eV of the Fermi level the density of states, per eV and atom and averaged over about 0.1 eV, is highest (1.58) at −1.05 eV. It stays above half of that from −1.48 to −0.68 eV. Within 1.5 eV of the Fermi level it is lowest (0.092) at +0.25 eV."]}, "run_times": {"this_property": ["Our DFT code, r²SCAN single point with density of states, 2 runs (12 atoms, 7×7×7 k-mesh, 13×13×13 k-mesh for the density of states): 59 to 72 s each on 16 vCPUs (AMD EPYC).", "Of these, the runs added for the analysis of the shells (methods run: r²SCAN) used 19 vCPU-minutes.", "Of these, the runs added for the analysis of the Fermi level (methods run: r²SCAN) used 16 vCPU-minutes.", "A calculation may also rest on runs that weren't added for it."]}}